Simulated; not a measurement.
{"formula": "CsKPaBr6", "space_group": "P-31c", "property": "band gap", "method": {"name": "HSE06, without phonons or spin–orbit coupling", "program": "dft", "known_error": "We have no test on such magnets, and in our tests on four magnetic dioxides of actinides HSE06 missed the measured gap by 0.3 eV on average."}, "notes": ["Spin–orbit coupling, which is left out, splits a partly filled f shell, and may change this gap markedly.", "The remaining notes are on the crystal's structure and ground state.", "Few compounds of Pa have been made, so a missing competing phase is likelier than usual.", "A partly filled 5f shell has several states in r²SCAN, and a calculation can end in one that is up to 0.1 eV per atom above the lowest, with another gap and another ranking of the magnetic orders.", "r²SCAN puts the filled 5f levels of protactinium too high and the empty ones too low, so the real gap may be much wider than r²SCAN's, as it was by 1.5 to 2 eV in our tests of three dioxides.", "r²SCAN+rVV10 can choose the wrong magnetic order, or give one to a crystal that really has none."], "caution": "The crystal's structure or ground state is in some doubt; see the notes after the results.", "structure": {"cell": {"a": 8.147, "c": 13.555}, "sites": [["Cs", "2b", 0, 0, 0], ["K", "2c", "1/3", "2/3", 0.25], ["Pa", "2d", "2/3", "1/3", 0.25], ["Br", "12i", 0.0422, 0.3971, 0.6301]], "relaxed_in": "r²SCAN+rVV10", "starting_structure": "a calculated one from the Alexandria database"}, "values": {"band_gap_eV": 3.41, "gap_type": "direct", "valence_top_at": "M", "conduction_bottom_at": "M", "least_direct_gap_eV": 3.41, "band_gap_with_spin_orbit_eV": null}, "ground_state": {"method": "r²SCAN+rVV10", "program": "dft", "energy_above_hull_meV_per_atom": 65, "band_gap_eV": 1.29, "band_gap_with_spin_orbit_eV": 1.04, "magnetic_order": "ferromagnetic", "kind_of_order_is_decided_in_this_method": false}, "notes_on_the_results": {"notes": ["Both edges belong to the majority spin.", "The valence bands are as high at Γ, to within 0.01 eV.", "HSE06 with spin–orbit coupling isn't set up here for magnets. The change that the coupling makes in r²SCAN+rVV10 would leave a gap of 3.16 eV, but what it does to this partly filled shell there needn't hold in HSE06.", "The remaining notes are on the crystal's structure and ground state.", "The ground state's moments on protactinium are the spins alone, without the orbital moments that spin–orbit coupling brings. The real moments on protactinium, and their order, may be quite different, or they may vanish.", "The magnetic order is undecided, since the lowest states are too close to rank with confidence. The spins lie 8.1 Å or more apart and hardly couple, so they would be paramagnetic at all but the lowest temperatures."]}, "run_times": {"this_property": ["HSE06 single point with band energies (18 atoms, 12 k-points, bands at 3 k-points, spin-polarised): 6.0 min on 16 vCPUs (Intel Xeon).", "HSE06 single point with band energies (18 atoms, 12 k-points, bands at 3 k-points, spin-polarised): 4.2 min on 32 vCPUs (Intel Xeon).", "PBEsol+U single point, 2 runs (18 atoms, 3 k-points, spin-polarised): 11 to 15 s each on 4 vCPUs (Intel Xeon).", "PBEsol+U search for the lowest filling of the orbitals (18 atoms, 3 k-points, spin-polarised, light settings): 46 s on 4 vCPUs (Intel Xeon).", "Together these used 4.0 vCPU-hours."]}}